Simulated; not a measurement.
{"formula": "ScHf5N6", "space_group": "C2/m", "property": "relaxed structure and formation energy", "method": {"name": "r²SCAN", "program": "dft", "known_error": "On compounds other than oxides and halides in our tests, it missed measured formation enthalpies by 0.06 eV per atom and volumes by 1.6% on average. Its competing phases and elements may have used one too. Put on one zero, their energies agreed within 0.13 meV per atom in nine of ten, but about one magnetic run in fifty ended in another state."}, "notes": ["A learned potential took the relaxation's first steps, and DFT finished it. No distortion of lower symmetry was looked for, except any that an order of spins or orbitals brings, so the crystal may be unstable against one.", "The values with spin–orbit coupling rest on a further run, with no atom moved. All the others leave it out.", "The hull is built from a list of measured and predicted phases of these elements, in the same method. Most of those were relaxed by a learned potential and then loosely by DFT, which in a few left the potential's cell as it was.", "In our tests the cohesive energies of 22 transition metals missed by 0.4 eV per atom on average, and a compound carries its elements' errors in proportion.", "The states at the Fermi level are averaged over about 0.1 eV.", "A label such as Hf1 counts that element's sites, in the structure's order.", "The formation energy is relative to hcp Sc (ferromagnetic in r²SCAN, unlike the real metal; the moments lower that metal by about 40 meV per Sc atom), hcp Hf and N₂ molecules.", "Our list of phases has no other structure of this formula, so none was compared."], "structure": {"cell": {"a": 5.533, "b": 9.583, "c": 5.533, "beta": 109.45}, "sites": [["Sc", "2a", 0, 0, 0], ["Hf", "2d", 0, 0.5, 0.5], ["Hf", "4g", 0, 0.3336, 0], ["Hf", "4h", 0, 0.1644, 0.5], ["N", "4i", 0.2502, 0, 0.7518], ["N", "8j", 0.2496, 0.3332, 0.7487]], "relaxed_in": "r²SCAN", "before_relaxation": {"source": "a calculated one from the Alexandria database", "space_group": "C2/m", "cell": {"a": 5.543, "b": 9.612, "c": 5.551, "beta": 109.29}, "sites": [["Sc", "2a", 0, 0, 0], ["Hf", "2d", 0, 0.5, 0.5], ["Hf", "4g", 0, 0.3333, 0], ["Hf", "4h", 0, 0.1646, 0.5], ["N", "4i", 0.2505, 0, 0.7517], ["N", "8j", 0.2494, 0.3329, 0.7483]]}}, "values": {"formation_energy_eV_per_atom": -1.968, "energy_above_hull_meV_per_atom": 14, "cohesive_energy_eV_per_atom": 7.35, "band_gap_eV": 0.0, "states_at_fermi_level_per_eV_per_atom": 0.28, "unenhanced_sommerfeld_coefficient_mJ_per_K2_per_mol_of_atoms": 0.66, "density_g_per_cm3": 12.26, "volume_Å3_per_atom": 11.53, "magnetic_order": "none", "formation_energy_with_spin_orbit_eV_per_atom": -1.963, "band_gap_with_spin_orbit_eV": 0.0, "states_at_fermi_level_with_spin_orbit_per_eV_per_atom": 0.27, "dimensions_of_bonding": 3, "is_polar": false, "nearest_neighbours_Å": {"Hf–N": 2.25, "Sc–N": 2.25}, "neighbours": {"Sc": "6 N (2 at 2.25 and 4 at 2.26 Å) and 12 Hf (4 at 3.18, 4 at 3.19 and 4 at 3.20 Å) [ScN₆ octahedron]", "Hf1": "6 N (4 at 2.26 and 2 at 2.27 Å), 10 Hf (4 at 3.18, 4 at 3.19 and 2 at 3.22 Å) and 2 Sc at 3.20 Å [HfN₆ octahedron]", "Hf2": "6 N (2 at 2.25 and 4 at 2.26 Å), 9 Hf (3 at 3.19, 4 at 3.20 and 2 at 3.21 Å) and 3 Sc (2 at 3.19 and 1 at 3.20 Å) [HfN₆ octahedron]", "Hf3": "6 N (4 at 2.25 and 2 at 2.27 Å), 10 Hf at 3.15 to 3.22 Å and 2 Sc at 3.18 Å [HfN₆ octahedron]", "N1": "5 Hf (4 at 2.25 and 1 at 2.27 Å) and 1 Sc at 2.25 Å", "N2": "5 Hf (1 at 2.25, 3 at 2.26 and 1 at 2.27 Å) and 1 Sc at 2.26 Å"}, "lowest_mixture_of_other_formulas": [{"formula": "HfN", "space_group": "P6_3/mmc", "share_of_atoms": 0.667, "formation_energy_eV_per_atom": -1.918, "structure_is_from": "OQMD"}, {"formula": "ScHfN2", "space_group": "R-3m", "share_of_atoms": 0.333, "formation_energy_eV_per_atom": -2.111, "structure_is_from": "Alexandria"}], "energy_above_that_mixture_meV_per_atom": 14}, "notes_on_the_results": {"notes": ["Through its 6 N, Sc shares edges with 12 Hf, and corners with 6 Hf. Through their 6 N, Hf1 and Hf3 each share edges with 2 Sc and 10 Hf, and corners with 2 Sc and 4 Hf (Hf–N–Hf 179 to 180°). Through its 6 N, Hf2 shares edges with 3 Sc and 9 Hf, and corners with 6 Hf (Hf–N–Hf 179 to 180°).", "The HfN in the mixture lies 39 meV per atom below a measured form, which is in space group Fm-3m (COD 1539063).", "The relaxed crystal is itself among the listed phases, one from Alexandria.", "No lower state came from starting with parallel spins."]}, "run_times": {"relaxation_and_ground_state": ["The learned potential PET-MAD, first guess at the structure, which DFT may not use (12 atoms): 12 s on 4 vCPUs (Intel Xeon).", "r²SCAN single point, 2 runs (12 atoms): 14 s (294 k-points, light settings) and 16 s (4×4×4 k-mesh, spin-polarised) on 4 vCPUs (AMD EPYC).", "r²SCAN single point, 3 runs (12 atoms): from 10 s (294 k-points, spin-polarised, light settings) to 15 s (9×9×9 k-mesh) on 16 vCPUs (AMD EPYC), summing to 36 s.", "r²SCAN relaxation, 2 runs (12 atoms): 13 s (256 k-points, 5 steps) and 21 s (9×9×9 k-mesh, 4 steps) on 16 vCPUs (AMD EPYC).", "r²SCAN single point with band energies (12 atoms, 288 k-points, bands at 476 k-points): 16 s on 16 vCPUs (AMD EPYC).", "r²SCAN single point with density of states (12 atoms, 135 k-points, 1,080-point k-mesh for the density of states): 12 s on 16 vCPUs (AMD EPYC).", "r²SCAN+SOC single point with density of states (12 atoms, 135 k-points, 1,080-point k-mesh for the density of states): 57 s on 16 vCPUs (AMD EPYC).", "Together these used 44 vCPU-minutes."]}}